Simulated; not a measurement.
{"formula": "Ag2ZrIn", "space_group": "P4mm", "property": "orbital make-up of the electronic states", "method": {"name": "r²SCAN, with Löwdin's projections of the states", "program": "our DFT code", "known_error": "In our tests on 61 crystals, our DFT code and VASP agreed within 0.05 eV on a centre and 1 point on a share nine times in ten, but another choice of orbitals often changes a share by 10 to 60% of itself, and typically moves a centre by 0.1 eV, or by 0.3 for an early metal's d and 0.7 for a metal's p."}, "notes": ["Our DFT code projects the states on free atoms' orbitals, made orthogonal by Löwdin's method, and our own script averages over energy, so counts and shares are approximate.", "A shell's centre is the mean energy of the middle 80% of its filled states, over all its element's atoms, and its marks are the means around their 10% and 90% points. Its count includes its share of the bonds, so a formally empty shell has one too.", "Energies are from the Fermi level, and states are counted down to −12 eV, or −17 for Zr 4d, In 5s and In 5p. A shell may have gaps between its marks, so its centre is a mean and needn't be a level. Weight in a distant band can pull a mark far out, and the centre too.", "Densities of states are of both spins, and are converged to about 5%, except beside narrow peaks and in dips. Those at the Fermi level are averaged over about 0.1 eV, so beside a steep edge they take in its tail.", "The rest of the states lies in shells that aren't named, such as most elements' outer s, or in no orbital, as between the atoms. Most metals' empty p shells aren't projected on, so their neighbours' counts and shares take in part of that weight.", "These states are calculated without spin–orbit coupling, which would split In 5p."], "caution": "The crystal's structure or ground state is in some doubt; see the notes after the results.", "structure": {"cell": {"a": 3.182, "c": 7.774}, "sites": [["Ag", "1a", 0, 0, 0], ["Ag", "1b", 0.5, 0.5, 0.2282], ["Zr", "1a", 0, 0, 0.4826], ["In", "1b", 0.5, 0.5, 0.7554]], "relaxed_in": "r²SCAN", "starting_structure": "a calculated one from the Alexandria database"}, "values": {"filled_shells": {"Ag 4d": {"electrons_per_atom": 9.8, "centre_eV": -5.02, "lower_mark_eV": -6.1, "upper_mark_eV": -3.9}, "Zr 4d": {"electrons_per_atom": 3.1, "centre_eV": -1.58, "lower_mark_eV": -4.9, "upper_mark_eV": -0.2}, "In 5s": {"electrons_per_atom": 1.1, "centre_eV": -6.17, "lower_mark_eV": -8.7, "upper_mark_eV": -2.3}, "In 5p": {"electrons_per_atom": 2.4, "centre_eV": -3.15, "lower_mark_eV": -7.1, "upper_mark_eV": -0.7}}, "states_at_the_fermi_level_per_eV_per_atom": 0.58, "mean_states_per_eV_per_atom_in_ranges_from_the_fermi_level": {"−1.5 to 0 eV": 0.54, "−0.3 to 0 eV": 0.63, "0 to 0.3 eV": 0.52, "0 to 1.5 eV": 0.43}, "shares_at_the_fermi_level_percent": {"Zr 4d": 63, "In 5p": 11, "Ag 4d": 5, "In 5s": 1, "the rest": 19}, "states_at_the_fermi_level_per_eV_per_atom_of_its_element": {"Ag 4d": 0.061, "Zr 4d": 1.46, "In 5s": 0.034, "In 5p": 0.26}}, "ground_state": {"method": "r²SCAN", "program": "our DFT code", "energy_above_hull_meV_per_atom": 99, "magnetic_order": "none"}, "notes_on_the_results": {"notes": ["Within 1.5 eV of the Fermi level the density of states, per eV and atom and averaged over about 0.1 eV, is highest (0.74) at −0.70 eV. It stays above half of that from −1.08 to +1.28 eV. Within 1.5 eV of the Fermi level it is lowest (0.30) at −1.20 eV.", "The remaining notes are on the crystal's structure and ground state.", "Another structure of this formula, one built by analogy in space group Fm-3m, lies 39 meV per atom below the crystal."]}, "run_times": {"this_property": ["Our DFT code, r²SCAN single point with density of states (4 atoms, 605 k-points, 3,969-point k-mesh for the density of states): 63 s on 4 vCPUs (Intel Xeon)."]}}